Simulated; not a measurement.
{"formula": "Cd(SH)Cl", "space_group": "Pmn2_1", "property": "electric field gradients and quadrupole couplings", "method": {"name": "r²SCAN", "program": "dft", "known_error": "In our tests on 74 crystals, 83 quadrupole couplings of various elements lay typically 10% from the measured ones, and within 25% four times in five, though small ones can be far off."}, "notes": ["The gradients are for atoms at rest. Vzz is the tensor's principal value of largest size. A coupling is the size of eQVzz/h, for the isotope's tabulated quadrupole moment Q (Stone, IAEA, INDC(NDS)-0833, 2021).", "Our tests had no ²H.", "The remaining notes are on the crystal's structure and ground state.", "The gap in r²SCAN is typically 20 to 30% too narrow, by our tests."], "values": {"sites": {"Cd": {"Vzz_1e21_V_per_m2": -3.04, "asymmetry": 0.7}, "H": {"Vzz_1e21_V_per_m2": 2.04, "asymmetry": 0.02, "isotope": "2H", "quadrupole_coupling_size_MHz": 0.141, "highest_NQR_line_MHz": 0.106}, "S": {"Vzz_1e21_V_per_m2": 12.0, "asymmetry": 0.3, "isotope": "33S", "quadrupole_coupling_size_MHz": 20.1, "highest_NQR_line_MHz": 10.2}, "Cl": {"Vzz_1e21_V_per_m2": -8.13, "asymmetry": 0.42, "Vzz_axis": "at 15° to the line to its nearest atom, an H", "isotope": "35Cl", "quadrupole_coupling_size_MHz": 16.1, "highest_NQR_line_MHz": 8.27}}}, "structure": {"cell": {"a": 3.972, "b": 6.561, "c": 6.05}, "sites": [["Cd", "2a", 0, 0.2404, 0], ["H", "2a", 0, 0.7766, 0.1002], ["S", "2a", 0, 0.9134, 0.2668], ["Cl", "2a", 0, 0.5829, 0.7413]], "relaxed_in": "r²SCAN", "starting_structure": "a calculated one, made by putting other elements into a structure from the Materials Project or the Crystallography Open Database and relaxing it with the learned potential PET-OMat"}, "ground_state": {"method": "r²SCAN", "program": "dft", "energy_above_hull_meV_per_atom": 0, "magnetic_order": "none"}, "notes_on_the_results": {"notes": ["By Löwdin's projections, Cl's p orbital along the axis of Vzz holds 1.95 electrons, and the two across it 1.87 each on average. These counts move charge from anions to cations, so they compare only between sites with like neighbours, and to about 0.03 electron. In our tests an imbalance of under 0.2 electron followed the gradient poorly."]}, "run_times": {"this_property": ["r²SCAN single point with electric field gradients (8 atoms, 240 k-points): 14 s on 4 vCPUs (Intel Xeon).", "r²SCAN single point (8 atoms, 240 k-points): 23 s on 4 vCPUs (Intel Xeon).", "Together these used 2.5 vCPU-minutes."]}}